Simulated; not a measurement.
{"formula": "GeSi", "crystal": "ordered SiGe", "space_group": "F-43m", "property": "how much a point defect lowers the lattice thermal conductivity", "of": {"defect": "Ru on Ge's site", "site": "4a (0, 0, 0)", "charge": 0, "unpaired_electrons": 0, "guest's_distance_from_that_site_in_r²SCAN_Å": 0.0, "masses_amu": {"Ru": 101.1, "Ge": 72.6}, "1e20_per_cm3_as_percent_of_the_atoms": 0.21}, "series": ["Defects on Ge's site in ordered SiGe, at a charge of 0, as scatterers of heat", "Ru on Ge's site in ordered SiGe, at each charge, as a scatterer of heat", "Ru on Ge's site in different crystals, at a charge of 0, as a scatterer of heat"], "method": {"programs": "VASP 6.6.1 for the forces, phono3py 4.13 for three-phonon scattering and the Boltzmann equation, FourPhonon 1.3 for four-phonon scattering, and our own scripts for the sum over the three lowest branches, isotope scattering (by Tamura's formula), relaxations, force constants and T-matrix", "steps": ["The defect's spin and starting structure were taken from a separate search of ours in VASP, among several structures. By that search's energies in r²SCAN, set against HSE06's band edges, this is its stable charge for Fermi levels from 0 to 0.95 eV above the valence-band top, in a gap of 1.09 eV.", "It was relaxed in r²SCAN in supercells of 64 and 216 sites, and from r²SCAN's structure in HSE06 and in PBEsol in 64, each at that method's own lattice constants. Since one k-point can distort a defect in the small supercell, r²SCAN relaxed it there with 4 symmetric ones, and the force that one alone then leaves was taken out of the other two methods' relaxations. Its distances and stretching constants are given for the large supercell in r²SCAN, and for the small one in the other two.", "In each of those, force constants were calculated for the guest and its first neighbours, and for any far-moved or spin-bearing atoms and their neighbours, by moves of ±0.02 Å, with symmetry used for equivalent atoms. In r²SCAN's small supercell that was done for the nearest 17 atoms, out to about the second neighbours, and every method takes the outer ones' part from there. HSE06 and PBEsol take the change from the small supercell to the large one from r²SCAN. Further out, to about 11 Å, the change in the force constants comes from the defect's strain and the pure crystal's third-order constants.", "Each phonon's rate of scattering is the T-matrix's, which holds to all orders for one defect in an endless crystal (after Mingo and others, 2010). It's averaged over the defect's orientations, multiplied by the concentration, and added to the phonon's other rates. A rate that is given for a frequency is a weighted mean over the phonons within about 12% of it, each scaled to it as the fourth power (or within about 20% and as the square, for the pure crystal's). So near a sharp resonance it can be far from the rate at that very frequency. Mass and bonds interfere, so their separate parts don't add up to the whole. A resonance here is a frequency at which one scattering channel's phase shift rises through an odd multiple of π/2, where that channel scatters as strongly as it can. It may be sharp or very broad, and is counted only if the shift goes on by at least 0.1π before it falls back. The shifts are found with the crystal's spectrum smoothed over about 0.2% of its highest frequency, so a resonance that needs a sharper feature of that spectrum, such as a flat band's edge, isn't counted. In 200 tests on coarser grids of frequencies and wavevectors, 96% gave the same result within 3%. In the others the lowest resonance moved by up to 60%, or was found on only one grid.", "The pure crystal was relaxed in each method, at 0 K and with no thermal expansion. HSE06's was relaxed in r²SCAN with the hybrid's change in the forces and stress added, as found in a supercell of 64 atoms.", "Its harmonic force constants come from moving each atom by ±0.02 Å, in r²SCAN in a supercell of 216 atoms. HSE06's and PBEsol's are those, plus the method's own difference from r²SCAN in 64 atoms. Each supercell has one k-point, away from Γ, and a cutoff of 420 eV. The host's Ge has its d shell in the PAW core. The dipoles' long-range part has VASP's Born charges in PBEsol, and the electronic permittivity in r²SCAN from our DFT code.", "Its third- and fourth-order constants were fitted to the forces in small, randomly shaken supercells, in r²SCAN and in PBEsol. HSE06 has no fit of its own. It takes r²SCAN's, with the third order multiplied by 1.01, the ratio of the two methods' cubic forces in one shaken supercell.", "The conductivity is the lattice's alone, with three-phonon, four-phonon and natural isotope scattering, and is a mean over directions unless one is named. Relaxation times were summed over a mesh of 29,791 wavevectors, except in the three lowest branches, which our own script summed over 6,000 distinct ones that crowd towards Γ. There the three- and four-phonon rates are interpolated, with the three-phonon ones near Γ calculated on meshes two and four times as fine. For longer waves than were calculated, both are taken to fall as the square of the frequency. What the full solution of the Boltzmann equation adds to the relaxation times' result was taken from a mesh of 9,261 wavevectors, and the tunnelling between branches was added."], "known_error": "This method missed our pass mark against measurements at 300 K. For 11 impurities that give few free carriers, r²SCAN's added thermal resistivity is typically off by a factor of 1.6, either way, where the mark was 1.5. The worst three are off by 2.5 to 3, and the conductivity itself typically by 22%. Of 21 pairs of their samples that differ clearly, 15 are in the right order. A twelfth impurity gave no result. The change in the force constants is cut off beyond the nearest atoms, in every method alike. Against r²SCAN's own forces for a frozen sound wave, on ten dopants, that put the bonds' part of the scattering off by about 10% in the middle of the acoustic band, and by a typical factor of 1.5 (2.7 at worst) at the lowest frequencies tested, either way. Against published calculations of 12 defects, r²SCAN's added resistivity is within 40% for nine. For three shallow dopants it's about two to four times smaller than theirs, which we haven't explained."}, "results": {"r²SCAN": {"mean_conductivity_at_300_K_W_per_m_K": {"pure": 128, "1e17 per cm³": 128, "1e18 per cm³": 127, "1e19 per cm³": 120, "1e20 per cm³": 85.4, "1e21 per cm³": 38.4}, "defects_per_cm3_that_lower_it_by": {"a tenth": 1.7e+19, "half": 2.6e+20}, "with_1e20_defects_per_cm3": {"fall_at_300_K_percent": 33, "added_thermal_resistivity_at_300_K_m_K_per_kW": 3.9, "conductivity_at_300_K_with_part_of_the_scattering_W_per_m_K": {"the change of mass alone": 103, "the change of the bonds alone": 98.0}, "other_conductivities_W_per_m_K": {"at 200 K": {"pure": 194, "with_defects": 124}, "at 400 K": {"pure": 95.0, "with_defects": 66.6}, "at 600 K": {"pure": 61.1, "with_defects": 46.5}, "with boundaries that limit free paths to 20 nm, at 300 K": {"pure": 10.5, "with_defects": 8.75}, "with boundaries that limit free paths to 100 nm, at 300 K": {"pure": 29.5, "with_defects": 20.7}, "with boundaries that limit free paths to 1000 nm, at 300 K": {"pure": 73.1, "with_defects": 46.1}}, "below_which_half_of_the_heat_is_carried_by_relaxation_times_at_300_K": {"frequency_THz": {"pure": 2.1}, "free_path_nm": {"pure": 780}}, "mean_scattering_rates_of_phonons_at_300_K_per_ns": {"0.5 THz": {"by_the_defects": 0.0062, "by_their_mass_alone": 0.0015, "by_their_bonds_alone": 0.0047, "in_the_pure_crystal": 0.74}, "1 THz": {"by_the_defects": 0.094, "by_their_mass_alone": 0.027, "by_their_bonds_alone": 0.069, "in_the_pure_crystal": 1.9}, "1.5 THz": {"by_the_defects": 0.46, "by_their_mass_alone": 0.18, "by_their_bonds_alone": 0.32, "in_the_pure_crystal": 2.6}, "2 THz": {"by_the_defects": 1.8, "by_their_mass_alone": 0.94, "by_their_bonds_alone": 1.1, "in_the_pure_crystal": 4.0}, "3 THz": {"by_the_defects": 48, "by_their_mass_alone": 14, "by_their_bonds_alone": 19, "in_the_pure_crystal": 22}, "4 THz": {"by_the_defects": 37, "by_their_mass_alone": 9.4, "by_their_bonds_alone": 29, "in_the_pure_crystal": 33}}}, "lowest_resonance": "none up to 4.8 THz, below which over 90% of the pure crystal's heat is carried", "the_guest's_neighbours": [{"to": "4 Si", "distance_Å": 2.32, "stretching_constant_eV_per_Å2": 10.1}], "Ge's_neighbours_in_the_pure_crystal": [{"to": "4 Si", "distance_Å": 2.4, "stretching_constant_eV_per_Å2": 7.3}], "principal_stiffnesses_against_moving_that_atom_alone_eV_per_Å2": {"Ru": [17.7, 17.7, 17.7], "Ge in the pure crystal": [12.7, 12.7, 12.7]}}, "HSE06": {"mean_conductivity_at_300_K_W_per_m_K": {"pure": 133, "1e17 per cm³": 133, "1e18 per cm³": 132, "1e19 per cm³": 124, "1e20 per cm³": 86.8, "1e21 per cm³": 39.9}, "defects_per_cm3_that_lower_it_by": {"a tenth": 1.5e+19, "half": 2.5e+20}, "with_1e20_defects_per_cm3": {"fall_at_300_K_percent": 35, "added_thermal_resistivity_at_300_K_m_K_per_kW": 4.0, "conductivity_at_300_K_with_part_of_the_scattering_W_per_m_K": {"the change of mass alone": 107, "the change of the bonds alone": 100}, "other_conductivities_W_per_m_K": {"at 200 K": {"pure": 203, "with_defects": 128}, "at 400 K": {"pure": 99.5, "with_defects": 67.6}, "at 600 K": {"pure": 64.4, "with_defects": 47.5}, "with boundaries that limit free paths to 20 nm, at 300 K": {"pure": 10.7, "with_defects": 8.85}, "with boundaries that limit free paths to 100 nm, at 300 K": {"pure": 30.5, "with_defects": 20.6}, "with boundaries that limit free paths to 1000 nm, at 300 K": {"pure": 75.5, "with_defects": 45.6}}, "below_which_half_of_the_heat_is_carried_by_relaxation_times_at_300_K": {"frequency_THz": {"pure": 2.2}, "free_path_nm": {"pure": 810}}, "mean_scattering_rates_of_phonons_at_300_K_per_ns": {"0.5 THz": {"by_the_defects": 0.0056, "by_their_mass_alone": 0.0015, "by_their_bonds_alone": 0.0042, "in_the_pure_crystal": 0.68}, "1 THz": {"by_the_defects": 0.087, "by_their_mass_alone": 0.027, "by_their_bonds_alone": 0.062, "in_the_pure_crystal": 1.9}, "1.5 THz": {"by_the_defects": 0.44, "by_their_mass_alone": 0.17, "by_their_bonds_alone": 0.3, "in_the_pure_crystal": 2.6}, "2 THz": {"by_the_defects": 1.9, "by_their_mass_alone": 0.91, "by_their_bonds_alone": 1.1, "in_the_pure_crystal": 3.8}, "3 THz": {"by_the_defects": 57, "by_their_mass_alone": 13, "by_their_bonds_alone": 26, "in_the_pure_crystal": 22}, "4 THz": {"by_the_defects": 39, "by_their_mass_alone": 9.3, "by_their_bonds_alone": 31, "in_the_pure_crystal": 30}}}, "lowest_resonance": "none up to 4.9 THz, below which over 90% of the pure crystal's heat is carried", "the_guest's_neighbours": [{"to": "4 Si", "distance_Å": 2.32, "stretching_constant_eV_per_Å2": 9.9}], "Ge's_neighbours_in_the_pure_crystal": [{"to": "4 Si", "distance_Å": 2.4, "stretching_constant_eV_per_Å2": 7.7}], "principal_stiffnesses_against_moving_that_atom_alone_eV_per_Å2": {"Ru": [17.5, 17.5, 17.5], "Ge in the pure crystal": [13.1, 13.1, 13.1]}}, "PBEsol": {"mean_conductivity_at_300_K_W_per_m_K": {"pure": 107, "1e17 per cm³": 107, "1e18 per cm³": 107, "1e19 per cm³": 100, "1e20 per cm³": 71.1, "1e21 per cm³": 32.4}, "defects_per_cm3_that_lower_it_by": {"a tenth": 1.6e+19, "half": 2.6e+20}, "with_1e20_defects_per_cm3": {"fall_at_300_K_percent": 34, "added_thermal_resistivity_at_300_K_m_K_per_kW": 4.7, "conductivity_at_300_K_with_part_of_the_scattering_W_per_m_K": {"the change of mass alone": 89.1, "the change of the bonds alone": 79.3}, "other_conductivities_W_per_m_K": {"at 200 K": {"pure": 168, "with_defects": 105}, "at 400 K": {"pure": 77.5, "with_defects": 54.6}, "at 600 K": {"pure": 48.1, "with_defects": 37.3}, "with boundaries that limit free paths to 20 nm, at 300 K": {"pure": 9.7, "with_defects": 7.95}, "with boundaries that limit free paths to 100 nm, at 300 K": {"pure": 26.1, "with_defects": 17.9}, "with boundaries that limit free paths to 1000 nm, at 300 K": {"pure": 61.0, "with_defects": 38.1}}, "below_which_half_of_the_heat_is_carried_by_relaxation_times_at_300_K": {"frequency_THz": {"pure": 1.9}, "free_path_nm": {"pure": 840}}, "mean_scattering_rates_of_phonons_at_300_K_per_ns": {"0.5 THz": {"by_the_defects": 0.011, "by_their_mass_alone": 0.0019, "by_their_bonds_alone": 0.0095, "in_the_pure_crystal": 0.9}, "1 THz": {"by_the_defects": 0.17, "by_their_mass_alone": 0.035, "by_their_bonds_alone": 0.14, "in_the_pure_crystal": 2.1}, "1.5 THz": {"by_the_defects": 0.87, "by_their_mass_alone": 0.25, "by_their_bonds_alone": 0.69, "in_the_pure_crystal": 2.7}, "2 THz": {"by_the_defects": 6.0, "by_their_mass_alone": 2.0, "by_their_bonds_alone": 3.4, "in_the_pure_crystal": 7.5}, "3 THz": {"by_the_defects": 47, "by_their_mass_alone": 12, "by_their_bonds_alone": 39, "in_the_pure_crystal": 34}, "4 THz": {"by_the_defects": 43, "by_their_mass_alone": 8.6, "by_their_bonds_alone": 39, "in_the_pure_crystal": 35}}}, "lowest_resonance": "none up to 4.4 THz, below which over 90% of the pure crystal's heat is carried", "the_guest's_neighbours": [{"to": "4 Si", "distance_Å": 2.3, "stretching_constant_eV_per_Å2": 10.2}], "Ge's_neighbours_in_the_pure_crystal": [{"to": "4 Si", "distance_Å": 2.41, "stretching_constant_eV_per_Å2": 7.2}], "principal_stiffnesses_against_moving_that_atom_alone_eV_per_Å2": {"Ru": [17.6, 17.6, 17.6], "Ge in the pure crystal": [12.0, 12.0, 12.0]}}}, "agreement": "At 300 K, 1e20 of these defects per cm³ lower the mean conductivity by 33% in r²SCAN, 35% in HSE06 and 34% in PBEsol. So the methods roughly agree on the added resistivity, whose largest value is 1.22 times the smallest. Beside that of the Ge that it replaces, the guest's mean stiffness is 40% higher in r²SCAN, 33% higher in HSE06 and 47% higher in PBEsol. In r²SCAN and HSE06 the changes of mass and of the bonds scatter about equally; in PBEsol the change of the bonds alone scatters more than that of mass. None of them has a resonance in the range that was searched.", "structure": {"host": {"cell_in_Å": {"r²SCAN": {"a": 5.553}, "HSE06": {"a": 5.546}, "PBEsol": {"a": 5.56}}, "sites_in_r²SCAN": [["Ge", "4a", 0.0, 0.0, 0.0], ["Si", "4c", 0.25, 0.25, 0.25]], "starting_structure": "a calculated one from the Materials Project"}, "the_guest's_place_in_r²SCAN_as_fractions_of_the_cell": [0.0, 0.0, 0.0], "nearby_atoms_in_r²SCAN_in_Å_from_the_guest_with_x_along_a_and_y_in_the_plane_of_a_and_b": [["Ru", 0.0, 0.0, 0.0], ["Si", 1.34, 1.34, 1.34], ["Si", -1.34, -1.34, 1.34], ["Si", -1.34, 1.34, -1.34], ["Si", 1.34, -1.34, -1.34], ["Ge", 2.76, 2.76, 0.0], ["Ge", -2.76, -2.76, 0.0], ["Ge", -2.76, 0.0, -2.76], ["Ge", 0.0, 2.76, -2.76], ["Ge", 2.76, 0.0, 2.76], ["Ge", 0.0, -2.76, 2.76], ["Ge", 2.76, -2.76, 0.0], ["Ge", 0.0, -2.76, -2.76], ["Ge", 2.76, 0.0, -2.76], ["Ge", -2.76, 2.76, 0.0], ["Ge", -2.76, 0.0, 2.76], ["Ge", 0.0, 2.76, 2.76]]}, "notes": {"on all the methods": ["These values are for this defect alone, spread at random, with no clusters or precipitates. The higher concentrations may be far more than the crystal can dissolve.", "Spin–orbit coupling is left out.", "In r²SCAN, the added resistivity at 1e20 per cm³ changes by 0.92% without the finest mesh of wavevectors, by relaxation times, and by 12% if the second neighbours' own force constants come from the strain alone.", "In the small supercell, one k-point leaves a force of up to 0.13 eV/Å in r²SCAN on the structure that was relaxed with several. So the defect feels its periodic images strongly there, and the other methods' differences from r²SCAN are less sure.", "The real material's atoms are disordered, which scatters phonons strongly. This ordered model conducts much better, so a defect lowers its conductivity by a larger share.", "The pure crystal's own force constants and scattering rates were calculated once beforehand, in 105 core-hours, which the runs below leave out."], "on r²SCAN": ["Left free, it lost some of the symmetry of r²SCAN's structure in the small supercell, but gained only 2 meV by that. The single k-point lacks that symmetry too and is the likely cause, so it was relaxed again with the symmetry held, and that is the structure used."]}, "run_times": ["r²SCAN relaxation in VASP, 3 runs (64 to 216 atoms): 423 to 1,230 s each on 32 vCPUs (AMD EPYC).", "r²SCAN relaxation in VASP (64 atoms): 68 s on 16 vCPUs (AMD EPYC).", "r²SCAN force constants in VASP (64 atoms): 514 s on 16 vCPUs (AMD EPYC).", "the change in the force constants, and the supercell's stability, 4 runs: 2 s each on 4 vCPUs (AMD EPYC, Intel Xeon).", "r²SCAN force constants in VASP, 2 runs (216 atoms): 882 to 1,720 s each on 32 vCPUs (AMD EPYC, Intel Xeon).", "the change in the force constants, matched between the supercells, 3 runs: 1 s each on 4 vCPUs (Intel Xeon).", "the T-matrix, and the Boltzmann equation in phono3py, 3 runs: 297 to 347 s each on 16 vCPUs (AMD EPYC, Intel Xeon).", "the scattering's phase shifts, for any resonances, 3 runs: 80 to 114 s each on 16 vCPUs (AMD EPYC, Intel Xeon).", "HSE06 relaxation in VASP (64 atoms): 433 s on 16 vCPUs (Intel Xeon).", "HSE06 force constants in VASP (64 atoms): 1,079 s on 16 vCPUs (AMD EPYC).", "PBEsol relaxation in VASP (64 atoms): 64 s on 16 vCPUs (AMD EPYC).", "PBEsol force constants in VASP (64 atoms): 182 s on 16 vCPUs (AMD EPYC)."]}